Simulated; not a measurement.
{"formula": "AcFeCoB2", "space_group": "I-4m2", "property": "electric field gradients and quadrupole couplings", "method": {"name": "r²SCAN", "program": "dft", "known_error": "In our tests on 74 crystals, none a known magnet or with a U, 83 quadrupole couplings lay typically 10% from the measured ones, but small ones can be far off, and in four salts with nearly degenerate d orbitals Fe's Mössbauer splittings were mostly 1.6 to 3 times too large."}, "notes": ["The gradients are for atoms at rest. Vzz is the tensor's principal value of largest size. A coupling is the size of eQVzz/h, for the isotope's tabulated quadrupole moment Q (Stone, IAEA, INDC(NDS)-0833, 2021).", "We haven't compared a gradient at Ac with measurement, so the known error doesn't cover it.", "The gradients are those of the magnetic state, whose order, uneven filling of the orbitals or slight distortion can give a site a gradient or an asymmetry that the structure's symmetry forbids. Where it makes a site's atoms differ, the largest is given. An NQR line leaves out the hyperfine field of that order, which would split it.", "The values leave out spin–orbit coupling.", "The remaining notes are on the crystal's structure and ground state.", "r²SCAN puts the magnetic metals Cr, Fe and Co too low in energy beside many of their compounds, so one that has been made can seem unstable, most of all where that element is among its competing phases."], "caution": "Some of these results are doubtful; see the notes after them.", "values": {"sites": {"Ac": {"Vzz_1e21_V_per_m2": -65.1, "asymmetry": 0.0}, "Fe": {"Vzz_1e21_V_per_m2": 5.48, "asymmetry": 0.0}, "Co": {"Vzz_1e21_V_per_m2": 3.44, "asymmetry": 0.0, "isotope": "59Co", "quadrupole_coupling_size_MHz": 34.9, "highest_NQR_line_MHz": 7.48}, "B": {"Vzz_1e21_V_per_m2": 1.11, "asymmetry": 0.22, "Vzz_axis": "along c", "isotope": "11B", "quadrupole_coupling_size_MHz": 1.09, "highest_NQR_line_MHz": 0.551}}}, "structure": {"cell": {"a": 3.692, "c": 10.483}, "sites": [["Ac", "2a", 0, 0, 0], ["Fe", "2c", 0, 0.5, 0.25], ["Co", "2d", 0, 0.5, 0.75], ["B", "4e", 0, 0, 0.3198]], "relaxed_in": "r²SCAN", "starting_structure": "a calculated one from the Alexandria database"}, "ground_state": {"method": "r²SCAN", "program": "dft", "energy_above_hull_meV_per_atom": 121, "magnetic_order": "ferrimagnetic", "kind_of_order_is_decided_in_this_method": false}, "notes_on_the_results": {"notes": ["By Löwdin's projections, B's p orbital along the axis of Vzz holds 0.80 electrons, and the two across it 0.90 each on average. These counts move charge from anions to cations, so they compare only between sites with like neighbours, and to about 0.03 electron. In our tests an imbalance of under 0.2 electron followed the gradient poorly.", "At Ac, Fe and Co, a coarser mesh of k-points may change the gradient by up to a quarter, or by 0.04 × 10²¹ V/m² where it is small.", "The remaining notes are on the crystal's structure and ground state.", "The magnetic order is undecided, since the lowest states are too close to rank with confidence. DFT often gives a metal weak moments that the real one lacks, so this one's may not be real."]}, "run_times": {"this_property": ["r²SCAN single point with electric field gradients (5 atoms, 6,561 k-points, spin-polarised): 1.8 min on 16 vCPUs (Intel Xeon).", "r²SCAN single point with electric field gradients (5 atoms, 2,700 k-points, spin-polarised): 99 s on 4 vCPUs (AMD EPYC).", "r²SCAN single point (5 atoms, 1,200 k-points, spin-polarised): 55 s on 4 vCPUs (AMD EPYC).", "Together these used 40 vCPU-minutes."]}}